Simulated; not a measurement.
{"formula": "La4CoCd", "space_group": "F-43m", "property": "electron–phonon coupling and superconductivity", "method": {"name": "An attempt at harmonic phonons and their coupling to the electrons by linear response in r²SCAN, without spin–orbit coupling", "program": "dft", "known_error": "In our tests, several metals that have been made had an imaginary phonon in PBEsol, and of the 48 that didn't, three had one in r²SCAN."}, "notes": ["The remaining notes are on the crystal's structure and ground state.", "r²SCAN puts the magnetic metals Cr, Fe and Co too low in energy beside many of their compounds, so one that has been made can seem unstable, most of all where that element is among its competing phases."], "values": {"electron_phonon_coupling_lambda": null, "superconducting_temperature_K": null}, "structure": {"cell": {"a": 14.067}, "sites": [["La", "16e", 0.0953, 0.0953, 0.0953], ["La", "24f", 0.3087, 0, 0], ["La", "24g", 0.5606, 0.25, 0.25], ["Co", "16e", 0.8896, 0.8896, 0.8896], ["Cd", "16e", 0.3276, 0.3276, 0.3276]], "relaxed_in": "r²SCAN", "starting_structure": "a calculated one from the Materials Project"}, "ground_state": {"method": "r²SCAN", "program": "dft", "energy_above_hull_meV_per_atom": 5, "magnetic_order": "none"}, "notes_on_the_results": {"notes": ["No value is given. In r²SCAN it has an imaginary harmonic phonon, of 3.6i meV at Γ. The crystal may distort, or be held by its atoms' own motion, or the functional may be wrong. A mode this small can also come from too few k-points. Over the three modes of that frequency, Co has 56% of the atoms' mean square displacement and La 44%. Of the mean square motion between Co and its nearest neighbours (La), 44% is along the bonds and the rest across them."]}, "run_times": {"this_property": ["r²SCAN single point, 2 runs (24 atoms): 18 s (16 k-points) and 95 s (5×5×5 k-mesh) on 4 vCPUs (Intel Xeon).", "r²SCAN relaxation (24 atoms, 4×4×4 k-mesh, 2 steps): 23 s on 16 vCPUs (Intel Xeon).", "r²SCAN DFPT electron–phonon coupling with its ground state, Boltzmann resistivity and Eliashberg equations, stopped early after an imaginary phonon (24 atoms, 32 k-points, 4-point q-mesh): 4.4 min on 60 vCPUs (Intel Xeon).", "Together these used 4.6 vCPU-hours."]}}